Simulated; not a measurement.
{"formula": "Ba2SiPo2S2", "space_group": "P2_1/m", "property": "orbital make-up of the electronic states", "method": {"name": "r²SCAN+rVV10, with Löwdin's projections of the states", "program": "our DFT code", "known_error": "In our tests on 61 crystals, our DFT code and VASP agreed within 0.05 eV on a centre and 1 point on a share nine times in ten, but another choice of orbitals often changes a share by 10 to 60% of itself, and typically moves a centre by 0.1 eV, or by 0.3 for an early metal's d and 0.7 for a metal's p."}, "notes": ["Our DFT code projects the states on free atoms' orbitals, made orthogonal by Löwdin's method, and our own script averages over energy, so counts and shares are approximate.", "A shell's centre is the mean energy of the middle 80% of its filled states, over all its element's atoms, and its marks are the means around their 10% and 90% points. Its count includes its share of the bonds, so a formally empty shell has one too.", "Energies are from the valence-band top, and states are counted down to −17 eV. A shell may have gaps between its marks, so its centre is a mean and needn't be a level. Weight in a distant band can pull a mark far out, and the centre too.", "The shares of the highest filled and the lowest empty state are means over any states that are degenerate with them. Those within 0.3 eV can differ, since a flatter band nearby can outweigh that state.", "The rest of the states lies in shells that aren't named, such as most elements' outer s, or in no orbital, as between the atoms. Most metals' empty p shells aren't projected on, so their neighbours' counts and shares take in part of that weight.", "The empty d shell of Ba is projected on for the shares, and not for the counts.", "The d shell of Ba is wide enough to take in part of the neighbours' states, so its weight in the filled states can be too high.", "These states are calculated without spin–orbit coupling, which would split Ba 5p and Po 6p.", "The remaining notes are on the crystal's structure and ground state.", "Nearly all the compounds of Po from which the hull is built are copies of like elements' compounds, so a missing competing phase is likelier than usual.", "Without spin–orbit coupling, the gap in r²SCAN+rVV10 of a compound of Pb, Bi or Po can be far wider than the real one, as it is in PbTe and Bi₂Te₃.", "With spin–orbit coupling a gap in r²SCAN+rVV10 is usually too narrow, so it needn't be nearer the real one than the gap without."], "structure": {"cell": {"a": 7.353, "b": 7.08, "c": 9.154, "beta": 108.11}, "sites": [["Ba", "2e", 0.2016, 0.25, 0.0517], ["Ba", "2e", 0.2104, 0.25, 0.5509], ["Si", "2e", 0.7923, 0.25, 0.6974], ["Po", "2e", 0.6202, 0.25, 0.402], ["Po", "2e", 0.6169, 0.25, 0.9064], ["S", "4f", 0.0205, 0.5115, 0.2544]], "relaxed_in": "r²SCAN+rVV10", "starting_structure": "a guess, made by putting other elements into another crystal's structure, with its cell estimated from like compounds, by learned potentials and a fit to DFT's volumes"}, "values": {"filled_shells": {"Ba 5p": {"electrons_per_atom": 6.0, "centre_eV": -13.14, "lower_mark_eV": -13.8, "upper_mark_eV": -12.4}, "Si 3p": {"electrons_per_atom": 2.4, "centre_eV": null, "lower_mark_eV": null, "upper_mark_eV": -2.9}, "Po 6p": {"electrons_per_atom": 4.8, "centre_eV": -1.65, "lower_mark_eV": -4.3, "upper_mark_eV": -0.7}, "S 3p": {"electrons_per_atom": 5.0, "centre_eV": -2.99, "lower_mark_eV": -5.4, "upper_mark_eV": -1.5}}, "shares_within_0.3_eV_of_the_valence_band_top_percent": {"Po 6p": 85, "S 3p": 7, "Ba 5d": 5, "Si 3p": 1, "the rest": 3}, "shares_within_0.3_eV_of_the_conduction_band_bottom_percent": {"Po 6p": 30, "Ba 5d": 24, "Si 3p": 11, "S 3p": 5, "the rest": 31}, "shares_of_the_highest_filled_state_percent": {"Po 6p": 87, "S 3p": 8, "Ba 5d": 4, "the rest": 2}, "shares_of_the_lowest_empty_state_percent": {"Ba 5d": 31, "Po 6p": 28, "Si 3p": 10, "S 3p": 5, "the rest": 27}}, "ground_state": {"method": "r²SCAN+rVV10", "program": "our DFT code", "energy_above_hull_meV_per_atom": 0, "magnetic_order": "none"}, "notes_on_the_results": {"notes": ["Part of Si 3p lies far down, among the s bands, which pull its lower mark down to −13.2 eV, and can pull its centre too, which comes out at −6.02 eV, so neither is given as a value.", "The highest energy at which Ba 5p holds most of the states is −12.70 eV, with no empty range between that and the next filled states."]}, "run_times": {"this_property": ["Our DFT code, r²SCAN+rVV10 single point with density of states, 2 runs (14 atoms, 48 k-points, 448-point k-mesh for the density of states): 99 s to 1.9 min each on 16 vCPUs (Intel Xeon).", "Of these, the runs added for the analysis of the shells (methods run: r²SCAN+rVV10) used 31 vCPU-minutes.", "Of these, the runs added for the analysis of the band edges (methods run: r²SCAN+rVV10) used 26 vCPU-minutes.", "A calculation may also rest on runs that weren't added for it."]}}